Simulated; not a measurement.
{"formula": "CuBr2·4H2O", "space_group": "P2_1/c", "property": "orbital make-up of the electronic states", "method": {"name": "r²SCAN+U+rVV10 (U = 3 eV on Cu), with Löwdin's projections of the states", "program": "our DFT code", "known_error": "In our tests on eleven compounds of Cr to Ni, VASP's U, which acts on other orbitals than our DFT code's, gave the d states 1 to 9 points more of the valence edge, in one made the lowest empty state another band's, and moved the d states' centre up by up to 0.4 eV and the anion's p down by up to 0.6 in the five where those were compared, while another choice of orbitals often changes a share by 10 to 60% of itself."}, "notes": ["Our DFT code projects the states on free atoms' orbitals, made orthogonal by Löwdin's method, and our own script averages over energy, so counts and shares are approximate.", "A shell's centre is the mean energy of the middle 80% of its filled states, over all its element's atoms, and its marks are the means around their 10% and 90% points. Its count includes its share of the bonds, so a formally empty shell has one too.", "What a shell has below the lowest energy that is counted, as in the 2s bands of N, O and F, is left out, so its count can be short.", "Energies are from the valence-band top, and states are counted down to −12 eV. A shell may have gaps between its marks, so its centre is a mean and needn't be a level. Weight in a distant band can pull a mark far out, and the centre too.", "The U lowers the filled states of the shell that it acts on and raises the empty ones, so these figures depend on its size.", "The shares of the highest filled and the lowest empty state are means over any states that are degenerate with them. Those within 0.3 eV can differ, since a flatter band nearby can outweigh that state.", "The rest of the states lies in shells that aren't named, such as most elements' outer s, or in no orbital, as between the atoms. Most metals' empty p shells aren't projected on, so their neighbours' counts and shares take in part of that weight.", "These states are calculated without spin–orbit coupling, which would split Br 4p.", "The remaining notes are on the crystal's structure and ground state.", "In our tests on ten oxides and oxychlorides of divalent Cu, the gap in r²SCAN with a U missed measured ones by 0.4 eV on average, and was from 1.0 too narrow to 0.4 too wide.", "r²SCAN+U+rVV10 can choose the wrong magnetic order, or give one to a crystal that really has none."], "caution": "The crystal's structure or ground state is in some doubt; see the notes after the results.", "structure": {"cell": {"a": 4.096, "b": 7.151, "c": 11.766, "beta": 105.51}, "sites": [["Cu", "2a", 0, 0, 0], ["O", "4e", 0.1575, 0.0611, 0.1692], ["O", "4e", 0.2452, 0.0567, 0.7061], ["H", "4e", 0.0015, 0.5181, 0.2848], ["H", "4e", 0.2104, 0.1904, 0.6871], ["H", "4e", 0.2271, 0.5091, 0.132], ["H", "4e", 0.3798, 0.003, 0.2094], ["Br", "4e", 0.4168, 0.7512, 0.5219]], "relaxed_in": "r²SCAN+U+rVV10 (U = 3 eV on Cu)", "starting_structure": "a calculated one from the Materials Project"}, "values": {"filled_shells": {"Cu 3d": {"electrons_per_atom": 9.3, "centre_eV": -3.57, "lower_mark_eV": -5.2, "upper_mark_eV": -2.1}, "O 2p": {"electrons_per_atom": 5.0, "centre_eV": -5.2, "lower_mark_eV": -8.5, "upper_mark_eV": -2.4}, "H 1s": {"electrons_per_atom": 0.4, "centre_eV": -7.92, "lower_mark_eV": -8.6, "upper_mark_eV": -4.7}, "Br 4p": {"electrons_per_atom": 5.6, "centre_eV": -1.16, "lower_mark_eV": -3.1, "upper_mark_eV": -0.4}}, "shares_within_0.3_eV_of_the_valence_band_top_percent": {"Br 4p": 82, "Cu 3d": 10, "O 2p": 6, "the rest": 2}, "shares_within_0.3_eV_of_the_conduction_band_bottom_percent": {"Cu 3d": 58, "Br 4p": 26, "O 2p": 12, "the rest": 3}, "shares_of_the_highest_filled_state_percent": {"Br 4p": 82, "Cu 3d": 10, "O 2p": 5, "the rest": 2}, "shares_of_the_lowest_empty_state_percent": {"Cu 3d": 59, "Br 4p": 24, "O 2p": 13, "H 1s": 1, "the rest": 4}}, "ground_state": {"method": "r²SCAN+U+rVV10", "program": "our DFT code", "energy_above_hull_meV_per_atom": 0, "magnetic_order": "antiferromagnetic"}, "notes_on_the_results": {"notes": ["The remaining notes are on the crystal's structure and ground state.", "The electrons with a U may settle in several states, and this is the lowest that a search found in this cell."]}, "run_times": {"this_property": ["Our DFT code, r²SCAN+U+rVV10 single point with density of states (60 atoms, 48 k-points, 280-point k-mesh for the density of states, spin-polarised): 3.4 min on 16 vCPUs (Intel Xeon)."]}}